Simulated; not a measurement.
{"formula": "Mn15Si26", "space_group": "Fddd", "property": "the gap and the moments in HISS, a hybrid with two range separations", "method": {"name": "a middle-range hybrid, starting from the crystal as relaxed in r²SCAN", "program": "dft", "run_in": "HISS", "in_general": "HISS has exact exchange only at middle range (Lucero et al., 2012). Spin–orbit coupling and zero-point motion are left out. Allowing for those, in our tests it usually beat HSE06 in main-group semiconductors above 1.5 eV (tetrahedral ones mostly within 0.3), copper and silver halides, and wide-gap ionic crystals, though there it stays too narrow. Narrower gaps were too wide, and transition-metal oxides' by up to 3 eV. The DFT code gives the levels and the moments, and our own scripts find the band edges among them.", "caveats": ["The authors of HISS fitted its three parameters partly to the band gaps of a small set of solids, and this crystal may have been among them."]}, "notes": ["The DFT code calculated the crystal as relaxed in r²SCAN, with no atom moved and in its magnetic order, in HISS, which has exact exchange only at middle range, on PBE: at most 36%, where two electrons are 0.8 Å apart, and none where they meet or are far apart."], "values": {"band_gap_by_HISS_in_eV": 0, "excess_of_the_least_direct_gap_over_the_band_gap_by_HISS_in_eV": null}, "structure": {"origin_choice": 2, "cell": {"a": 7.686, "b": 7.747, "c": 64.468}, "sites": [["Mn", "8a", 0.125, 0.125, 0.125], ["Mn", "16g", 0.125, 0.125, 0.058], ["Mn", "16g", 0.125, 0.125, 0.2578], ["Mn", "16g", 0.125, 0.125, 0.3252], ["Mn", "16g", 0.125, 0.125, 0.3899], ["Mn", "16g", 0.125, 0.125, 0.4595], ["Mn", "16g", 0.125, 0.125, 0.5236], ["Mn", "16g", 0.125, 0.125, 0.5927], ["Si", "16f", 0.125, 0.4634, 0.125], ["Si", "32h", 0.042, 0.3704, 0.0089], ["Si", "32h", 0.0473, 0.3605, 0.2771], ["Si", "32h", 0.0581, 0.3469, 0.546], ["Si", "32h", 0.0768, 0.3273, 0.8166], ["Si", "32h", 0.0973, 0.3048, 0.0876], ["Si", "32h", 0.114, 0.2926, 0.3564]], "relaxed_in": "r²SCAN", "starting_structure": "a measured one from the Crystallography Open Database"}, "notes_on_the_results": {"notes": ["Band gap (HISS): none, as the valence and conduction bands overlap, by at least 0.61 eV. The moments change markedly in HISS: one on Mn is 2.11 μB, against r²SCAN's 0.03 μB. r²SCAN's own gap is 0.09 eV, and direct, at the zone-boundary point k = (0, 1, 0). Here k is in the reciprocal axes of the conventional cell.", "Moments in HISS: Mn2 2.11 (0.40 before), Mn3 2.35 (0.58 before), Mn1 2.85 (1.50 before), Mn4 2.11 (0.68 before), Mn5 2.11 (0.03 before), Mn6 2.06 (0.47 before), Mn7 2.21 (0.52 before), Mn8 2.16 (0.39 before) μB, with a net moment of 0.00 μB per formula unit. This run's coarser k-mesh can itself move a metal's moments by about 0.05 μB."]}, "run_times": {"this_calculation": ["HISS single point with band energies (82 atoms, 9 k-points, bands at 3 k-points, spin-polarised): 12 h on 32 vCPUs (Intel Xeon).", "HISS single point, with its SCF unconverged, 2 runs (82 atoms, 9 k-points, spin-polarised): 13 to 23 min each on 32 vCPUs (Intel Xeon).", "Together these used 399 vCPU-hours."]}}